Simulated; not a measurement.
{"formula": "V2Ir3Ga", "space_group": "P4/mmm", "property": "magnetic moments under pressure", "method": {"name": "r²SCAN, from cells of slightly less and more volume with the shape and atoms relaxed, at 0 K", "program": "dft", "known_error": "In our tests of r²SCAN on three strongly magnetic metals, the net moment's fall with pressure was within 12% of the measured one in two of them, but three times too small in YFe₂, and in 29 crystals whose d ln m/d ln V was 1 or more, another meta-GGA found no magnetic order in half, and typically differed by a factor of two in the rest."}, "notes": ["The values leave out spin–orbit coupling.", "The remaining notes are on the crystal's structure and ground state.", "r²SCAN can give a metal moments that are too large, or that the real one lacks, and can choose the wrong order."], "caution": "The crystal's structure or ground state is in some doubt; see the notes after the results.", "values": {"log_moment_slope_with_log_volume": 5.9, "hydrostatic_bulk_modulus_GPa": 256}, "structure": {"cell": {"a": 2.802, "c": 10.545}, "sites": [["V", "2g", 0, 0, 0.1699], ["Ir", "1c", 0.5, 0.5, 0], ["Ir", "2h", 0.5, 0.5, 0.3334], ["Ga", "1b", 0, 0, 0.5]], "relaxed_in": "r²SCAN", "starting_structure": "a calculated one from the Alexandria database"}, "ground_state": {"method": "r²SCAN", "program": "dft", "energy_above_hull_meV_per_atom": 23, "magnetic_order": "antiferromagnetic"}, "notes_on_the_results": {"notes": ["With 2% less and more volume (steps of 0.02 in ln V), and the shape and atoms relaxed, in the same magnetic order, the pressure changes by +5.35 and −4.90 GPa, which is a bulk modulus of 256 GPa. Each 1% of volume changes a by 0.34% and c by 0.33%.", "The integral of the spin density's size, which is 0.30 μB per atom, changes by −12.63% when squeezed and by +10.97% when stretched, so d ln m/d ln V is 5.90.", "The remaining notes are on the crystal's structure and ground state.", "In its magnetic order, a distortion shifts atoms by up to 0.03 Å, which is averaged out in the structure that is given."]}, "run_times": {"this_property": ["r²SCAN relaxation in a fixed cell, 6 runs (24 atoms, 288 k-points, spin-polarised): from 68 s (1 step) to 2.9 min (5 steps) on 16 vCPUs (AMD EPYC), summing to 14 min."]}}